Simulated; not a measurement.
{"formula": "BaHg2Tl2", "space_group": "P4_2/mnm", "property": "electric field gradients and quadrupole couplings", "method": {"name": "r²SCAN", "program": "dft", "known_error": "These runs use's own PAW data, which differ from the ground state's."}, "notes": ["The gradients are for atoms at rest. Vzz is the tensor's principal value of largest size. A coupling is the size of eQVzz/h, for the isotope's tabulated quadrupole moment Q (Stone, IAEA, INDC(NDS)-0833, 2021). A site's number counts its element's sites in the structure's order.", "Spin–orbit coupling is left out, which can move the gradients at and beside Hg and Tl. In our tests it moved some heavy elements' by next to nothing, and Bi's in Bi₂Se₃ by over half."], "caution": "Some of these results are doubtful; see the notes after them.", "structure": {"cell": {"a": 10.844, "c": 5.186}, "sites": [["Ba", "4f", 0.1497, 0.1497, 0], ["Hg", "4f", 0.4042, 0.4042, 0], ["Hg", "4g", 0.1834, 0.8166, 0], ["Tl", "8i", 0.1397, 0.5332, 0]], "relaxed_in": "r²SCAN", "starting_structure": "a measured one from the Crystallography Open Database"}, "values": {"sites": {"Ba": {"Vzz_1e21_V_per_m2": 2.77, "asymmetry": 0.2, "isotope": "137Ba", "quadrupole_coupling_size_MHz": 15.8, "highest_NQR_line_MHz": 7.95}, "Hg1": {"Vzz_1e21_V_per_m2": 16.2, "asymmetry": 0.41, "Vzz_axis": "at right angles to c", "isotope": "201Hg", "quadrupole_coupling_size_MHz": 151, "highest_NQR_line_MHz": 77.7}, "Hg2": {"Vzz_1e21_V_per_m2": 10.9, "asymmetry": 0.99, "isotope": "201Hg", "quadrupole_coupling_size_MHz": 102, "highest_NQR_line_MHz": 59.0}, "Tl": {"Vzz_1e21_V_per_m2": -15.4, "asymmetry": 0.04}}}, "ground_state": {"method": "r²SCAN", "program": "dft", "energy_above_hull_meV_per_atom": 0, "magnetic_order": "none"}, "notes_on_the_results": {"notes": ["At Ba and Tl, a coarser mesh of k-points may change the gradient by up to a quarter, or by 0.04 × 10²¹ V/m² where it is small.", "We haven't compared a gradient at Hg1, Hg2 and Tl with measurement, so the known error doesn't cover it.", "Where the asymmetry is near 1, Vzz's sign and axis say little.", "The remaining notes are on the crystal's structure and ground state.", "Its volume ends 5% larger than in the measured structure from which it began, which is beyond the usual error."]}, "run_times": {"this_property": ["r²SCAN single point with electric field gradients (20 atoms, 300 k-points): 47 s on 4 vCPUs (Intel Xeon).", "r²SCAN single point with electric field gradients on a coarser k-mesh as a check (20 atoms, 160 k-points): 46 s on 4 vCPUs (Intel Xeon).", "Together these used 6.2 vCPU-minutes."]}}